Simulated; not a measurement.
{"formula": "Li2MgIr", "space_group": "P-43m", "property": "orbital make-up of the electronic states", "method": {"name": "r²SCAN, with Löwdin's projections of the states", "program": "our DFT code", "known_error": "In our tests on 61 crystals, our DFT code and VASP agreed within 0.05 eV on a centre and 1 point on a share nine times in ten, but another choice of orbitals often changes a share by 10 to 60% of itself, and typically moves a centre by 0.1 eV, or by 0.3 for an early metal's d and 0.7 for a metal's p."}, "notes": ["Our DFT code projects the states on free atoms' orbitals, made orthogonal by Löwdin's method, and our own script averages over energy, so counts and shares are approximate.", "A shell's centre is the mean energy of the middle 80% of its filled states, over all its element's atoms, and its marks are the means around their 10% and 90% points. Its count includes its share of the bonds, so a formally empty shell has one too.", "Energies are from the Fermi level, and states are counted down to −12 eV. A shell may have gaps between its marks, so its centre is a mean and needn't be a level. Weight in a distant band can pull a mark far out, and the centre too.", "Densities of states are of both spins, and are converged to about 5%, except beside narrow peaks and in dips. Those at the Fermi level are averaged over about 0.1 eV, so beside a steep edge they take in its tail.", "These states are calculated without spin–orbit coupling, which would split Ir 5d."], "caution": "Some of these results are doubtful; see the notes after them.", "structure": {"cell": {"a": 6.151}, "sites": [["Li", "1a", 0, 0, 0], ["Li", "3d", 0.5, 0, 0], ["Li", "4e", 0.2308, 0.2308, 0.2308], ["Mg", "1b", 0.5, 0.5, 0.5], ["Mg", "3c", 0, 0.5, 0.5], ["Ir", "4e", 0.7526, 0.7526, 0.7526]], "relaxed_in": "r²SCAN", "starting_structure": "a calculated one from the Materials Project"}, "values": {"filled_shells": {"Ir 5d": {"electrons_per_atom": 8.8, "centre_eV": -1.53, "lower_mark_eV": -2.4, "upper_mark_eV": -0.8}}, "states_at_the_fermi_level_per_eV_per_atom": 0.32, "mean_states_per_eV_per_atom_in_ranges_from_the_fermi_level": {"−1.5 to 0 eV": 0.86, "−0.3 to 0 eV": 0.38, "0 to 0.3 eV": 0.26, "0 to 1.5 eV": 0.27}, "shares_at_the_fermi_level_percent": {"Ir 5d": 41, "the rest": 59}, "states_at_the_fermi_level_per_eV_per_atom_of_its_element": {"Ir 5d": 0.52}}, "ground_state": {"method": "r²SCAN", "program": "our DFT code", "energy_above_hull_meV_per_atom": 122, "magnetic_order": "none"}, "notes_on_the_results": {"notes": ["Within 1.5 eV of the Fermi level the density of states, per eV and atom and averaged over about 0.1 eV, is highest (2.25) at −0.95 eV. It stays above half of that from −1.33 to −0.83 eV. Within 1.5 eV of the Fermi level it is lowest (0.21) at −0.65 eV.", "The rest of the states lies in shells that aren't named, such as most elements' outer s, or in no orbital, as between the atoms. At the Fermi level it is so large that the named shells are a poor description. Most metals' empty p shells aren't projected on, so their neighbours' counts and shares take in part of that weight."]}, "run_times": {"this_property": ["Our DFT code, r²SCAN single point with density of states (16 atoms, 6×6×6 k-mesh, 11×11×11 k-mesh for the density of states): 18 s on 16 vCPUs (AMD EPYC)."]}}